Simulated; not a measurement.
{"formula": "YMn6Ga2Sn4", "space_group": "P6/mmm", "property": "relaxed structure and formation energy", "method": {"name": "r²SCAN", "program": "dft", "known_error": "On magnetic metals in our tests, it missed measured formation enthalpies by 0.08 eV per atom and volumes by 2% on average. Its competing phases and elements may have used any of our builds. Put on one zero, their energies agreed within 0.13 meV per atom in nine of ten, but about one magnetic run in fifty ended in another state."}, "notes": ["A learned potential took the relaxation's first steps, and DFT finished it. No distortion of lower symmetry was looked for, except any that an order of spins or orbitals brings, so the crystal may be unstable against one.", "The values with spin–orbit coupling rest on a further run, with no atom moved and the spins started along c. All the others leave it out.", "The hull is built from a list of measured and predicted phases of these elements, in the same method. Most of those were relaxed by a learned potential and then loosely by DFT, which in a few left the potential's cell as it was.", "In our tests the cohesive energies of 22 transition metals missed by 0.4 eV per atom on average, and a compound carries its elements' errors in proportion.", "The states at the Fermi level are averaged over about 0.1 eV.", "A label such as Sn1 counts that element's sites, in the structure's order.", "Our list of phases has no other structure of this formula, so none was compared.", "r²SCAN puts grey tin, the reference for Sn, about 0.1 eV per atom too far below white tin, the metal (against the real difference in Mehl et al., arXiv:2010.07168). So a metal's formation energy can be about 0.1 eV too high for each Sn atom, as our fit to measured intermetallics also finds, with a wide scatter. That changes its energy above the hull only where elemental Sn is a competing phase.", "r²SCAN can give a metal moments that are too large, or that the real one lacks, and can choose the wrong order.", "r²SCAN's large moments on Mn made several metals' volumes over 5% too large in our tests."], "caution": "Some of these results are doubtful; see the notes after them.", "values": {"formation_energy_eV_per_atom": -0.238, "energy_above_hull_meV_per_atom": 16, "cohesive_energy_eV_per_atom": 3.49, "band_gap_eV": 0.0, "states_at_fermi_level_per_eV_per_atom": 0.41, "unenhanced_sommerfeld_coefficient_mJ_per_K2_per_mol_of_atoms": 0.98, "density_g_per_cm3": 7.11, "volume_Å3_per_atom": 18.55, "magnetic_order": "ferromagnetic", "kind_of_order_is_decided_in_this_method": false, "net_moment_μB_per_formula_unit": 21.1, "formation_energy_with_spin_orbit_eV_per_atom": -0.237, "band_gap_with_spin_orbit_eV": 0.0, "states_at_fermi_level_with_spin_orbit_per_eV_per_atom": 0.44, "dimensions_of_bonding": 3, "is_polar": false, "nearest_neighbours_Å": {"Mn–Ga": 2.62, "Mn–Sn": 2.89, "Sn–Sn": 2.93, "Y–Sn": 3.0}, "neighbours": {"Y": "2 Sn at 3.00 Å, 6 Ga at 3.22 Å and 12 Mn at 3.47 Å", "Mn": "2 Ga at 2.62 Å, 4 Mn at 2.79 Å, 4 Sn (2 at 2.89 and 2 at 2.94 Å) and 2 Y at 3.47 Å [distorted icosahedron]", "Ga": "6 Mn at 2.62 Å, 3 Y at 3.22 Å and 3 Ga at 3.22 Å", "Sn1": "6 Mn at 2.89 Å and 9 Sn (3 at 3.22 and 6 at 3.54 Å)", "Sn2": "7 Sn (1 at 2.93 and 6 at 3.54 Å), 6 Mn at 2.94 Å and 1 Y at 3.00 Å"}, "lowest_mixture_of_other_formulas": [{"formula": "Mn3Ga", "space_group": "I4/mmm", "share_of_atoms": 0.615, "formation_energy_eV_per_atom": -0.172, "structure_is_from": "the Materials Project"}, {"formula": "Y2Sn5", "space_group": "Pmmn", "share_of_atoms": 0.269, "formation_energy_eV_per_atom": -0.549, "structure_is_by_analogy": true}, {"formula": "Sn", "share_of_atoms": 0.115}], "energy_above_that_mixture_meV_per_atom": 16}, "structure": {"cell": {"a": 5.582, "c": 8.936}, "sites": [["Y", "1a", 0, 0, 0], ["Mn", "6i", 0.5, 0, 0.2311], ["Ga", "2c", "1/3", "2/3", 0], ["Sn", "2d", "1/3", "2/3", 0.5], ["Sn", "2e", 0, 0, 0.3358]], "relaxed_in": "r²SCAN", "before_relaxation": {"source": "a guess, made by putting other elements into another crystal's structure, and relaxing or resizing it with learned potentials", "space_group": "P6/mmm", "cell": {"a": 5.556, "c": 9.002}, "sites": [["Y", "1a", 0, 0, 0], ["Mn", "6i", 0.5, 0, 0.2318], ["Ga", "2c", "1/3", "2/3", 0], ["Sn", "2d", "1/3", "2/3", 0.5], ["Sn", "2e", 0, 0, 0.3362]]}}, "notes_on_the_results": {"notes": ["The formation energy is relative to hcp Y (ferromagnetic in r²SCAN, unlike the real metal; the moments lower that metal by about 40 meV per Y atom), antiferromagnetic δ-Mn (lower in r²SCAN than its usual form), α-Ga and grey Sn.", "The relaxed crystal is itself among the listed phases, one built by analogy with a form of TmMn₆Ga₂Sn₄.", "The magnetic order is undecided, since the lowest states are too close to rank with confidence."]}, "run_times": {"relaxation_and_ground_state": ["The learned potential PET-OMat, first guess at the structure, which DFT may not use (13 atoms): 11 s on 4 vCPUs (AMD EPYC).", "r²SCAN single point, 4 runs (13 atoms, spin-polarised): from 21 s (75 k-points) to 25 s (192 k-points, light settings) on 4 vCPUs (AMD EPYC), summing to 93 s.", "r²SCAN single point, 11 runs (spin-polarised): from 7 s (26 atoms, 98 k-points, light settings) to 1.7 min (26 atoms, 300 k-points) on 16 vCPUs (AMD EPYC), summing to 4.8 min.", "r²SCAN relaxation, 4 runs (spin-polarised): from 21 s (13 atoms, 486 k-points, 5 steps) to 71 s (26 atoms, 90 k-points, 6 steps) on 16 vCPUs (AMD EPYC), summing to 2.3 min.", "r²SCAN single point with band energies (13 atoms, 600 k-points, bands at 95 k-points, spin-polarised): 28 s on 16 vCPUs (AMD EPYC).", "r²SCAN single point with density of states (13 atoms, 108 k-points, 864-point k-mesh for the density of states, spin-polarised): 23 s on 16 vCPUs (AMD EPYC).", "r²SCAN+SOC single point with density of states (13 atoms, 108 k-points, 864-point k-mesh for the density of states): 46 s on 16 vCPUs (AMD EPYC).", "Together these used 2.5 vCPU-hours."]}}